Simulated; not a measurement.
{"formula": "K2CuAs", "space_group": "Cmcm", "property": "Seebeck coefficient against doping and temperature", "of": {"carriers": "electrons"}, "method": {"name": "Boltzmann equation at a constant relaxation time, on r²SCAN's bands with spin–orbit coupling and without rVV10", "program": "The DFT code and BoltzTraP2 26.3.1", "known_error": "In our only tests with gaps over 1 eV in r²SCAN, on three oxides and TiCoSb, whose gaps reach 2.2 eV, it fell short of all 14 measured coefficients, typically by a third."}, "notes": ["BoltzTraP2 interpolated the bands from 210 k-points that symmetry leaves distinct, and misses further points near the edges by about 1 meV.", "Each mass is that of one parabolic band with as many electrons and the same conductivity or Seebeck coefficient.", "The values without an axis are for grains of all orientations side by side.", "While one sign of carrier conducts, the coefficient depends on how the relaxation time changes with energy, and not on its length. The second set of values has scattering in proportion to the density of states, which in doped crystals missed measurements by more, nearly always falling short, and sometimes had the wrong sign.", "Doping only moves the Fermi level in the static crystal's bands, which is crude at 10²¹ per cm³. Phonon drag and polarons are left out, and whether the crystal can be so doped or so heated isn't calculated.", "The remaining notes are on the crystal's structure and ground state.", "The gap in r²SCAN+rVV10 is typically 20 to 30% too narrow, by our tests."], "caution": "Some of these results are doubtful; see the notes after them.", "values": {"net_doping_per_cm3": [1e+18, 1e+19, 1e+20, 1e+21], "seebeck_coefficient_microvolt_per_K": {"300 K": [-406, -216, -73, -35], "600 K": [-503, -308, -139, -64], "900 K": [-571, -375, -197, -92]}, "seebeck_coefficient_with_scattering_by_density_of_states_microvolt_per_K": {"300 K": [-352, -167, -39, 17], "600 K": [-442, -248, -80, 8], "900 K": [-495, -299, -117, -2]}, "seebeck_coefficient_by_axis_microvolt_per_K": {"a": {"300 K": [-403, -212, -69, -12], "600 K": [-496, -300, -129, -41], "900 K": [-558, -361, -181, -87]}, "b": {"300 K": [-403, -213, -69, -14], "600 K": [-496, -301, -130, -38], "900 K": [-558, -363, -183, -83]}, "c": {"300 K": [-408, -217, -75, -42], "600 K": [-507, -312, -143, -71], "900 K": [-577, -382, -203, -94]}}, "conductivity_over_relaxation_time_1e18_per_ohm_m_s": {"300 K": [0.066, 0.65, 6.0, 43], "600 K": [0.062, 0.61, 5.7, 41], "900 K": [0.057, 0.56, 5.3, 39]}, "conductivity_over_relaxation_time_by_axis_1e18_per_ohm_m_s": {"a": {"300 K": [0.036, 0.36, 3.1, 16], "600 K": [0.033, 0.32, 2.9, 15], "900 K": [0.029, 0.28, 2.6, 15]}, "b": {"300 K": [0.032, 0.32, 2.8, 16], "600 K": [0.029, 0.29, 2.6, 14], "900 K": [0.026, 0.25, 2.3, 14]}, "c": {"300 K": [0.13, 1.3, 12, 98], "600 K": [0.12, 1.2, 12, 95], "900 K": [0.12, 1.2, 11, 88]}}, "undoped_seebeck_coefficient_microvolt_per_K": {"900 K": -670}, "undoped_seebeck_coefficient_with_scattering_by_density_of_states_microvolt_per_K": {"900 K": -760}, "undoped_seebeck_coefficient_by_axis_microvolt_per_K": {"a": {"900 K": -728}, "b": {"900 K": -488}, "c": {"900 K": -702}}, "undoped_conductivity_over_relaxation_time_1e18_per_ohm_m_s": {"900 K": 0.0025}, "undoped_conductivity_over_relaxation_time_by_axis_1e18_per_ohm_m_s": {"a": {"900 K": 0.0012}, "b": {"900 K": 0.0013}, "c": {"900 K": 0.0051}}, "undoped_carriers_of_each_sign_per_cm3": {"900 K": 4e+16}, "fermi_level_above_the_conduction_band_bottom_eV": {"300 K": [-0.06, 0.01, 0.14, 0.46], "600 K": [-0.17, -0.05, 0.12, 0.44], "900 K": [-0.31, -0.13, 0.08, 0.42]}, "conductivity_mass_in_electron_masses": {"300 K": [0.43, 0.43, 0.47, 0.65], "600 K": [0.46, 0.46, 0.49, 0.68], "900 K": [0.5, 0.5, 0.53, 0.72]}, "seebeck_mass_in_electron_masses": {"300 K": [0.51, 0.51, 0.54, 1.2], "600 K": [0.54, 0.54, 0.59, 1.1], "900 K": [0.61, 0.62, 0.67, 1.1]}, "highest_power_factor_over_relaxation_time_1e10_W_per_m_K2_s": {"300 K": 5.3, "600 K": 17, "900 K": 33}, "doping_at_that_power_factor_per_cm3": {"300 K": 1e+21, "600 K": 1e+21, "900 K": 1e+21}, "seebeck_coefficient_at_that_power_factor_microvolt_per_K": {"300 K": -35, "600 K": -64, "900 K": -92}, "with_a_coefficient_of_at_least_100_microvolt_per_K": {"highest_power_factor_over_relaxation_time_1e10_W_per_m_K2_s": {"300 K": 3.6, "600 K": 12, "900 K": 32}, "doping_at_that_power_factor_per_cm3": {"300 K": 3e+19, "600 K": 2e+20, "900 K": 8e+20}, "seebeck_coefficient_at_that_power_factor_microvolt_per_K": {"300 K": -128, "600 K": -101, "900 K": -101}}, "gap_of_these_bands_eV": 1.35}, "structure": {"cell": {"a": 9.944, "b": 7.527, "c": 5.786}, "sites": [["K", "8g", 0.169, 0.3544, 0.25], ["Cu", "4a", 0, 0, 0], ["As", "4c", 0, 0.7589, 0.25]], "relaxed_in": "r²SCAN+rVV10", "starting_structure": "a calculated one from the Materials Project"}, "ground_state": {"method": "r²SCAN+rVV10", "program": "dft", "energy_above_hull_meV_per_atom": 0, "magnetic_order": "none"}, "notes_on_the_results": {"notes": ["The bands have a gap of 1.35 eV, against a gap of 1.36 eV without spin–orbit coupling.", "Within 0.3 eV of their bottom, the conduction bands have minima at Γ (one valley) and at Γ (one valley, 0.27 eV higher).", "The undoped values hang on the gap, and the coefficient above all on the assumption that electrons and holes have the same relaxation time. At 900 K they hold only for a perfect crystal, since a real one's defects can outnumber so few carriers. At 300 and 600 K the gap is too wide for the sums to give them.", "The highest power factor is sought among the dopings of 10¹⁷ to 10²¹ per cm³ that give the coefficient the carriers' own sign, and leave the Fermi level within 0.5 eV of the gap. At 300, 600 and 900 K it is still rising at one of those limits. At 300, 600 and 900 K its coefficient is under 100 μV/K in size, so the carriers' own conduction of heat would leave a poor thermoelectric."]}, "run_times": {"this_property": ["r²SCAN single point, 2 runs (8 atoms): 8 s (48 k-points) and 16 s (180 k-points) on 4 vCPUs (AMD EPYC).", "r²SCAN single point with band energies, 2 runs (8 atoms, 48 k-points): 8 s (bands at 8 k-points) and 15 s (bands at 70 k-points) on 4 vCPUs (AMD EPYC).", "r²SCAN+SOC single point with band energies, 3 runs (8 atoms, 48 k-points): from 10 s (bands at 39 k-points) to 24 s (bands at 130 k-points) on 16 vCPUs (AMD EPYC), summing to 49 s.", "BoltzTraP2, band interpolation and Boltzmann transport (8 atoms, 7 bands, 210 irreducible k-points): 4 s on 4 vCPUs (AMD EPYC).", "BoltzTraP2, band interpolation and search for valleys (8 atoms, 7 bands, 210 irreducible k-points): 2 s on 4 vCPUs (AMD EPYC).", "Together these used 17 vCPU-minutes."]}}